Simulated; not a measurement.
{"material": "GaN with P on 2.08% of the anion sites, stress-free", "series": ["Wurtzites with 1 P on anion sites, in a cell of 48 formula units, stress-free: the host changes", "GaN with n P on anion sites, in a cell of 48 formula units, stress-free: the number n changes"], "method": "Plane-wave PAW DFT in our DFT code, with static nuclei, in a neutral periodic cell of 48 formula units, Ga48PN47. Structures were searched with the learned potential PET-MAD, which also proposed the steps, and relaxed on r²SCAN+rVV10's forces at the k-point (¼, ¼, ¼). Values in r²SCAN, PBEsol and LDA are each relaxed again in that functional, on its own lattice, and HSE06's are single points on the r²SCAN+rVV10 structures. Energies, gaps and charges are taken on four k-points that include Γ, after a search for lower electronic states, which also tries spin in the main method, and in the others if the gap is narrow. A gap is between the last filled and the first empty level there, a defect's included. The smooth cutoff is centred at 570 eV, or 510 eV in HSE06. The cell's size and c/a are free, and it keeps its hexagonal or cubic shape. Coordinations are Hoppe's effective ones, with their weighted bond lengths. PET-MAD tried each compensating vacancy or guest anion on each site in turn, separately in each stress-free phase. The layered structure is the wurtzite's own cell, relaxed with each column's mean buckling held at zero, so it needn't be a minimum. Two cells' levels are lined up by the mean electrostatic potential at their N atoms. There is no vibrational, surface or interface energy.", "known_errors": ["The checks against measurements give mean differences, for r²SCAN+rVV10 unless another method is named. Our marks were set beforehand. A value's is in brackets, and changes between compositions or stresses have to be within 50% of their size, with 80% going the right way.", "The lattice constant a, against AlScN and GaScN films: 0.8% off on 13 values (mark 1%); the changes are 31% off; 9 of 9 go the right way. This met our marks.", "The ratio c/a, against AlScN, AlBN, GaScN and ZnMgO films: 0.9% off on 20 values (mark 1.5%); the changes are 33% off; 12 of 12 go the right way. This met our marks.", "The HSE06 gap, against AlScN, AlBN, AlYN and ZnMgO films: 12% off on 13 values (mark 10%); the changes are 39% off; 7 of 8 go the right way. This missed our marks.", "The dopant's share past which rock salt is lower than wurtzite, against where it first appears in films: 33% off on 4 values (mark 25%). This missed our marks. It's 49% against 35 to 40% in AlScN, 37% against 58% in ZnMgO, and 19% against 30% in AlCrN.", "Other dopants weren't checked, nor the effects of vacancies or strain.", "VASP's r²SCAN+rVV10 differs by 1% on 7 energies (of 339 meV per formula unit on average).", "In undoped crystals, on 33 energies (of 350 meV per formula unit on average), the differences from the RPA are 3% for r²SCAN+rVV10, 5% for r²SCAN, 9% for PBEsol, 6% for LDA and 4% for HSE06.", "A doped cell's stress-free phases are searched twice, the second time harder. So a lower form may remain.", "Another quasi-random arrangement of the dopants changed 36 energies between phases by 5% on average, and 27 meV per formula unit at most."], "energy_over_the_wurtzite_phase_meV_per_formula_unit": {"layered hexagonal (held flat)": {"r²SCAN+rVV10": 493.3, "r²SCAN": 497.1, "PBEsol": 469.9, "LDA": 489.2, "HSE06": 492.3, "methods_agree_on_the_sign": "yes"}, "rock salt": {"r²SCAN+rVV10": 913.9, "r²SCAN": 968.8, "PBEsol": 876.3, "LDA": 897.4, "HSE06": 978.5, "methods_agree_on_the_sign": "yes"}, "zinc blende": {"r²SCAN+rVV10": 11.0, "r²SCAN": 11.4, "PBEsol": 9.4, "LDA": 8.5, "HSE06": 16.2, "methods_agree_on_the_sign": "yes"}}, "lowest_of_these": {"r²SCAN+rVV10": "wurtzite", "r²SCAN": "wurtzite", "PBEsol": "wurtzite", "LDA": "wurtzite", "HSE06": "wurtzite"}, "changes": {"from": "GaN, stress-free", "the layered hexagonal (held flat) phase's energy over the wurtzite phase's, in meV per formula unit": {"r²SCAN+rVV10": 3.1, "r²SCAN": 1.7, "PBEsol": 1.8, "LDA": 2.2, "HSE06": 2.6, "methods_agree_on_the_sign": "too close to tell"}, "the rock salt phase's energy over the wurtzite phase's, in meV per formula unit": {"r²SCAN+rVV10": 22.6, "r²SCAN": 21.7, "PBEsol": 15.8, "LDA": 16.8, "HSE06": 23.4, "methods_agree_on_the_sign": "yes"}, "the zinc blende phase's energy over the wurtzite phase's, in meV per formula unit": {"r²SCAN+rVV10": -2.7, "r²SCAN": -2.6, "PBEsol": -2.2, "LDA": -2.3, "HSE06": -2.7, "methods_agree_on_the_sign": "yes"}, "the wurtzite phase's gap, in eV": {"r²SCAN+rVV10": -0.29, "r²SCAN": -0.28, "PBEsol": -0.28, "LDA": -0.31, "HSE06": -0.34, "methods_agree_on_the_sign": "yes"}, "the wurtzite phase's last filled and first empty levels, in eV": {"HSE06": [0.32, -0.03]}}, "phases": {"wurtzite": {"search": "PET-MAD relaxed 91 starts, of which 91 kept this phase, and r²SCAN+rVV10 refined 2.", "r²SCAN+rVV10": {"a_A": 3.19, "c_A": 5.199, "c_over_a": 1.629, "mean_u": 0.3766, "least_and_most_buckling_of_a_column_A": [0.51, 0.66], "volume_per_cation_site_A3": 22.91, "by_element": {"Ga": {"coordination": 4.0, "bond_A": 1.95, "bader_charge_e": 1.65}, "N": {"coordination": 4.0, "bond_A": 1.948, "bader_charge_e": -1.66}, "P": {"coordination": 4.0, "bond_A": 2.203, "bader_charge_e": -1.11}}}, "r²SCAN": {"a_A": 3.197, "c_A": 5.209}, "PBEsol": {"a_A": 3.196, "c_A": 5.21}, "LDA": {"a_A": 3.166, "c_A": 5.164}, "gap_eV": {"r²SCAN+rVV10": 2.08, "r²SCAN": 2.08, "PBEsol": 1.61, "LDA": 1.82, "HSE06": 2.92}, "lowest_sites_found": [{"what": "P", "bonded_sites": ["Ga", "Ga", "Ga", "Ga"]}]}, "layered hexagonal (held flat)": {"r²SCAN+rVV10": {"a_A": 3.311, "c_A": 4.771, "c_over_a": 1.441, "mean_u": 0.5, "least_and_most_buckling_of_a_column_A": [0.0, 0.0], "volume_per_cation_site_A3": 22.65, "by_element": {"Ga": {"coordination": 3.4, "bond_A": 1.931, "bader_charge_e": 1.69}, "N": {"coordination": 3.4, "bond_A": 1.93, "bader_charge_e": -1.7}, "P": {"coordination": 4.2, "bond_A": 2.234, "bader_charge_e": -1.15}}}, "r²SCAN": {"a_A": 3.311, "c_A": 4.822}, "PBEsol": {"a_A": 3.317, "c_A": 4.785}, "LDA": {"a_A": 3.289, "c_A": 4.734}, "gap_eV": {"r²SCAN+rVV10": 1.8, "r²SCAN": 1.79, "PBEsol": 1.31, "LDA": 1.56, "HSE06": 2.6}, "last_filled_and_first_empty_levels'_shifts_from_the_wurtzite_phase_eV": {"HSE06": [0.27, -0.05]}}, "rock salt": {"search": "PET-MAD relaxed 91 starts, of which 91 kept this phase, and r²SCAN+rVV10 refined 2.", "r²SCAN+rVV10": {"a_A": 4.233, "volume_per_cation_site_A3": 18.96, "by_element": {"Ga": {"coordination": 5.9, "bond_A": 2.112, "bader_charge_e": 1.75}, "N": {"coordination": 5.9, "bond_A": 2.11, "bader_charge_e": -1.76}, "P": {"coordination": 6.0, "bond_A": 2.284, "bader_charge_e": -1.18}}}, "r²SCAN": {"a_A": 4.242}, "PBEsol": {"a_A": 4.243}, "LDA": {"a_A": 4.206}, "gap_eV": {"r²SCAN+rVV10": 0.69, "r²SCAN": 0.67, "PBEsol": 0.12, "LDA": 0.12, "HSE06": 1.39}, "last_filled_and_first_empty_levels'_shifts_from_the_wurtzite_phase_eV": {"HSE06": [0.14, -1.39]}, "lowest_sites_found": [{"what": "P", "bonded_sites": ["Ga", "Ga", "Ga", "Ga", "Ga", "Ga"]}]}, "zinc blende": {"search": "PET-MAD relaxed 91 starts, of which 91 kept this phase, and r²SCAN+rVV10 refined 2.", "r²SCAN+rVV10": {"a_A": 4.509, "volume_per_cation_site_A3": 22.92, "by_element": {"Ga": {"coordination": 4.0, "bond_A": 1.95, "bader_charge_e": 1.64}, "N": {"coordination": 4.0, "bond_A": 1.948, "bader_charge_e": -1.65}, "P": {"coordination": 4.0, "bond_A": 2.204, "bader_charge_e": -1.08}}}, "r²SCAN": {"a_A": 4.519}, "PBEsol": {"a_A": 4.517}, "LDA": {"a_A": 4.476}, "gap_eV": {"r²SCAN+rVV10": 2.0, "r²SCAN": 2.0, "PBEsol": 1.54, "LDA": 1.75, "HSE06": 2.83}, "last_filled_and_first_empty_levels'_shifts_from_the_wurtzite_phase_eV": {"HSE06": [-0.11, -0.2]}, "lowest_sites_found": [{"what": "P", "bonded_sites": ["Ga", "Ga", "Ga", "Ga"]}]}}, "r²SCAN+rVV10_structure_of_the_wurtzite_phase": {"cell_A": [[9.571, 0.0, 0.0], [0.0, 11.051, 0.0], [0.0, 0.0, 10.397]], "fractional_positions": {"Ga": "0.0010 0.9998 0.0011; 0.1667 0.2501 0.0008; 0.0008 0.1662 0.2509; 0.1666 0.4166 0.2512; 0.0007 0.9997 0.5000; 0.1667 0.2499 0.5003; 0.0035 0.1632 0.7505; 0.1666 0.4164 0.7502; 0.0022 0.5010 0.0018; 0.1667 0.7495 0.0003; 0.0003 0.6670 0.2514; 0.1667 0.9160 0.2506; 0.9994 0.4992 0.4994; 0.1667 0.7493 0.5010; 0.9990 0.6664 0.7497; 0.1667 0.9140 0.7505; 0.3324 0.9998 0.0011; 0.4994 0.2470 0.0017; 0.3326 0.1662 0.2509; 0.4978 0.4153 0.2437; 0.3327 0.9997 0.5000; 0.4992 0.2504 0.4996; 0.3298 0.1633 0.7505; 0.4807 0.4060 0.7584; 0.3312 0.5010 0.0019; 0.4975 0.7522 0.0016; 0.3330 0.6670 0.2514; 0.4996 0.9175 0.2509; 0.3340 0.4992 0.4994; 0.5009 0.7507 0.4996; 0.3342 0.6664 0.7497; 0.4977 0.9214 0.7503; 0.6667 0.0002 0.0004; 0.8340 0.2470 0.0017; 0.6666 0.1661 0.2514; 0.8355 0.4153 0.2437; 0.6667 0.0006 0.5007; 0.8343 0.2503 0.4995; 0.6666 0.1677 0.7499; 0.8526 0.4059 0.7584; 0.6667 0.5002 0.9961; 0.8359 0.7522 0.0016; 0.6666 0.6694 0.2437; 0.8336 0.9175 0.2509; 0.6667 0.5000 0.4732; 0.8325 0.7507 0.4996; 0.6666 0.6882 0.7583; 0.8355 0.9213 0.7503", "N": "0.0007 0.9999 0.1890; 0.1667 0.2503 0.1888; 0.0006 0.1661 0.4386; 0.1666 0.4164 0.4387; 0.0032 0.9992 0.6879; 0.1667 0.2500 0.6886; 0.0011 0.1658 0.9387; 0.1666 0.4164 0.9384; 0.0019 0.5011 0.1885; 0.1667 0.7497 0.1888; 0.9994 0.6665 0.4395; 0.1666 0.9156 0.4385; 0.0047 0.4998 0.6879; 0.1667 0.7485 0.6888; 0.9998 0.6667 0.9380; 0.1666 0.9158 0.9389; 0.3327 0.9999 0.1890; 0.4998 0.2474 0.1884; 0.3326 0.1662 0.4386; 0.4961 0.4144 0.4302; 0.3302 0.9993 0.6879; 0.4954 0.2442 0.6883; 0.3321 0.1658 0.9387; 0.4959 0.4142 0.9446; 0.3315 0.5011 0.1885; 0.4977 0.7515 0.1884; 0.3338 0.6665 0.4396; 0.4999 0.9177 0.4387; 0.3287 0.4997 0.6879; 0.4967 0.7568 0.6883; 0.3334 0.6666 0.9380; 0.4993 0.9182 0.9386; 0.6667 0.9998 0.1887; 0.8336 0.2474 0.1884; 0.6666 0.1673 0.4395; 0.8372 0.4144 0.4301; 0.6667 0.0012 0.6889; 0.8380 0.2441 0.6883; 0.6666 0.1667 0.9381; 0.8373 0.4142 0.9446; 0.6667 0.5002 0.1860; 0.8356 0.7515 0.1883; 0.6666 0.6710 0.4303; 0.8333 0.9176 0.4387; 0.8366 0.7568 0.6884; 0.6666 0.6715 0.9445; 0.8339 0.9182 0.9386", "P": "0.6667 0.5007 0.6862"}}, "run_times": ["one phase's search with PET-MAD, and its r²SCAN+rVV10 relaxations in our DFT code, 6 runs (96 atoms): 162 to 517 s each on 8 vCPUs (AMD EPYC 9755, Intel Xeon).", "one route's r²SCAN+rVV10 relaxations and elastic bands in our DFT code, with starts and steps from PET-MAD (96 atoms): 622 s on 8 vCPUs (AMD EPYC 9755).", "r²SCAN+rVV10 single points in our DFT code, with a search for lower electronic states and Bader charges (96 atoms): 838 s on 8 vCPUs (AMD EPYC 9755).", "the phases, bands and saddle relaxed again in r²SCAN, in our DFT code, with steps from PET-MAD (96 atoms): 893 s on 8 vCPUs (AMD EPYC 9755).", "r²SCAN single points in our DFT code, with a search for lower electronic states (96 atoms): 340 s on 8 vCPUs (AMD EPYC 9755).", "the phases, bands and saddle relaxed again in PBEsol, in our DFT code, with steps from PET-MAD (96 atoms): 534 s on 8 vCPUs (AMD EPYC 9755).", "PBEsol single points in our DFT code, with a search for lower electronic states (96 atoms): 180 s on 8 vCPUs (AMD EPYC 9755).", "the phases, bands and saddle relaxed again in LDA, in our DFT code, with steps from PET-MAD (96 atoms): 433 s on 8 vCPUs (AMD EPYC 9755).", "LDA single points in our DFT code, with a search for lower electronic states (96 atoms): 202 s on 8 vCPUs (AMD EPYC 9755).", "HSE06 single points in our DFT code, with a search for lower electronic states (96 atoms): 56 s on one H100."]}